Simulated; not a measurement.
{"material": "amorphous Mg₁O₀.₆₁N₀.₂₆ on Si₃Ge", "family": "amorphous insulators on silicon, germanium and other cubic channels", "design": {"channel": "Si3Ge", "host": "Mg", "guest": null, "share": 0.4, "nitrogen": 0.3}, "what": "one periodic stack of amorphous Mg₁O₀.₆₁N₀.₂₆ and Si₃Ge(001), with two interfaces", "formula": "Mg85Ge24N26O62Si64", "method": "A stack is periodic, with two abrupt interfaces on Si₃Ge(001), and has no native oxide, interlayer, hydrogen or fixed charge. The insulator has just enough extra anions to take the electrons of the faces' cut bonds. The channel is an unstrained, ordered cell of eight atoms, and not a random alloy. The insulator was melted and quenched between the faces by the learned potential PET-MAD, with every mass set to 25 u, under restraints that keep the channel whole, its back bonds free of anions, the anions apart and the film unpolarised. Then r²SCAN relaxed it for up to about eight steps at one k-point, with the channel's inner planes held, and lined up the two sides by the potentials at their atoms. The insulator's edges are medians over 6 cells of the glass alone, which PET-MAD quenched and r²SCAN relaxed. They are from PBE0 with 1/ε∞ of exact exchange, in one snapshot of PET-MAD's zero-point and 300 K vibrations. The channel's edges are HSE06's at r²SCAN's lattice, with the valence edge raised as spin–orbit coupling raises r²SCAN's. The code is our DFT code, but for the channel's lattice and spin–orbit shift and the glass's ε∞, which are VASP's.", "check_against_measurements": {"summary": "This method failed its check, against internal photoemission from one group on 12 channels and photoemission from seven groups on silicon. Between channels, a change in the insulator's conduction edge over the channel's valence edge was 0.68 eV off (root mean square), where 0.5 was allowed and predicting no change gives 0.70. A change of insulator was 0.69 eV off for electrons, against 0.64, and 0.87 for holes, against 0.92. Without silica, both were about twice as far off as predicting no change. Against internal photoemission, the conduction edges of insulators other than silica lay 0.5 eV too low on silicon, on average, and 0.5 eV too high on germanium. Barriers for holes were 0.7 eV too high on average, and Al₂O₃'s and HfO₂'s on silicon 0.9 to 2.3 eV too high. Nine of the alloy channels weren't compared, SiGe among them. The channel's gap, which the barrier for electrons subtracts, is unchecked, as are the density, the permittivity and the bonds.", "properties": {}}, "caveats": ["The potential feels no long-range field, and it sets where the ions near the interface end up, and so the interface's dipole. Melting eight pairs again in r²SCAN moved their mean barriers by up to 0.7 eV, and the standard errors leave that out.", "A stack has a gap if r²SCAN gives it over 0.3 eV at its one k-point. The others are averaged in, and the mean is unsound if they are the majority.", "By our own rule, a cell is partly crystallised if its cations' strongest Bragg peak is over half a perfect crystal's. Glassy ones have 0.15 to 0.4 of it, and some lie between.", "The hybrid's gaps of these glasses can miss those of real films by about 2 eV either way. Silica's is 9.9 eV against a measured 8.9 (Afanas'ev and Stesmans, 2000)."], "against_photoemission": "This very pair wasn't compared. In the check's MgO on Si, the insulator's conduction edge over the channel's valence edge is 0.80 eV below one group's measured value, and the barrier for holes is 0.31 eV above what follows from that group's gap of the insulator. Nitrogen moves the valence edge, and this design may miss by another amount.", "this_stack": {"electron_barrier_ev": 0.605, "hole_barrier_ev": 1.734, "r2scan_gap_at_one_k_point_ev": 0.021}, "mean_of_all_stacks": {"electron_barrier_ev": 0.567, "hole_barrier_ev": 1.772, "percent_with_a_gap": 60.0}, "partly_crystallised": false, "strongest_bragg_peak_of_the_cations": 0.202, "mean_atom_of_the_channel_faces": {"bonds_to_insulator_anions": 1.938, "bonds_to_insulator_cations": 0.438, "bonds_along_the_face": 0.0, "share_with_under_four_bonds": 0.062}, "largest_force_left_ev_angstrom": 0.098, "quench_ps": 13.8, "structure_from_learned_potential": {"lattice_angstrom": [[10.99, 0.0, 0.0], [0.0, 10.99, 0.0], [0.0, 0.0, 33.073]], "sites_fractional": [["Si", 0.9689, 0.9655, 0.4205], ["Si", 0.2748, 0.2803, 0.4102], ["Si", 0.0182, 0.5103, 0.4174], ["Si", 0.2305, 0.7217, 0.4173], ["Si", 0.4933, 0.0444, 0.4189], ["Si", 0.7223, 0.2248, 0.4206], ["Si", 0.4952, 0.4881, 0.419], ["Si", 0.7759, 0.7544, 0.4206], ["Ge", 0.1201, 0.3757, 0.3725], ["Si", 0.3747, 0.1353, 0.3701], ["Ge", 0.1164, 0.8667, 0.3766], ["Si", 0.3801, 0.6251, 0.3763], ["Ge", 0.6255, 0.3675, 0.3753], ["Si", 0.8706, 0.1191, 0.3796], ["Ge", 0.613, 0.8699, 0.3827], ["Si", 0.878, 0.6221, 0.3759], ["Si", 0.9922, 0.2426, 0.3343], ["Ge", 0.2457, 0.9968, 0.3336], ["Si", 0.998, 0.7456, 0.3323], ["Ge", 0.2535, 0.5034, 0.332], ["Si", 0.5015, 0.2538, 0.3303], ["Ge", 0.7445, 0.9956, 0.3359], ["Si", 0.4997, 0.7513, 0.3344], ["Ge", 0.7501, 0.4986, 0.3336], ["Si", 0.1236, 0.1264, 0.2908], ["Si", 0.3764, 0.3736, 0.2908], ["Si", 0.1236, 0.6264, 0.2908], ["Si", 0.3764, 0.8736, 0.2908], ["Si", 0.6236, 0.1264, 0.2908], ["Si", 0.8764, 0.3736, 0.2908], ["Si", 0.6236, 0.6264, 0.2908], ["Si", 0.8764, 0.8736, 0.2908], ["Si", 0.9986, 0.0014, 0.2501], ["Si", 0.2514, 0.2486, 0.2501], ["Si", 0.9986, 0.5014, 0.2501], ["Si", 0.2514, 0.7486, 0.2501], ["Si", 0.4986, 0.0014, 0.2501], ["Si", 0.7514, 0.2486, 0.2501], ["Si", 0.4986, 0.5014, 0.2501], ["Si", 0.7514, 0.7486, 0.2501], ["Ge", 0.1236, 0.3736, 0.2086], ["Si", 0.3764, 0.1264, 0.2086], ["Ge", 0.1236, 0.8736, 0.2086], ["Si", 0.3764, 0.6264, 0.2086], ["Ge", 0.6236, 0.3736, 0.2086], ["Si", 0.8764, 0.1264, 0.2086], ["Ge", 0.6236, 0.8736, 0.2086], ["Si", 0.8764, 0.6264, 0.2086], ["Si", 0.9986, 0.2486, 0.1661], ["Ge", 0.2514, 0.0014, 0.1661], ["Si", 0.9986, 0.7486, 0.1661], ["Ge", 0.2514, 0.5014, 0.1661], ["Si", 0.4986, 0.2486, 0.1661], ["Ge", 0.7514, 0.0014, 0.1661], ["Si", 0.4986, 0.7486, 0.1661], ["Ge", 0.7514, 0.5014, 0.1661], ["Si", 0.1236, 0.1264, 0.1246], ["Si", 0.3764, 0.3736, 0.1246], ["Si", 0.1236, 0.6264, 0.1246], ["Si", 0.3764, 0.8736, 0.1246], ["Si", 0.6236, 0.1264, 0.1246], ["Si", 0.8764, 0.3736, 0.1246], ["Si", 0.6236, 0.6264, 0.1246], ["Si", 0.8764, 0.8736, 0.1246], ["Si", 0.9913, 0.0103, 0.0838], ["Si", 0.2477, 0.252, 0.082], ["Si", 0.0026, 0.5003, 0.0834], ["Si", 0.2552, 0.7438, 0.0864], ["Si", 0.5065, 0.9964, 0.0865], ["Si", 0.7464, 0.2547, 0.0828], ["Si", 0.4987, 0.5005, 0.0835], ["Si", 0.7507, 0.7528, 0.0827], ["Ge", 0.1183, 0.3761, 0.0373], ["Si", 0.3857, 0.1213, 0.0477], ["Ge", 0.131, 0.8806, 0.0511], ["Si", 0.377, 0.6242, 0.0432], ["Ge", 0.6218, 0.3818, 0.0382], ["Si", 0.8625, 0.1308, 0.0402], ["Ge", 0.6318, 0.8859, 0.0408], ["Si", 0.8878, 0.6363, 0.0432], ["Si", 0.9703, 0.2646, 0.9959], ["Ge", 0.2857, 0.9654, 0.0077], ["Si", 0.0296, 0.7576, 0.0059], ["Ge", 0.2367, 0.5266, 0.9928], ["Si", 0.5053, 0.2304, 0.0019], ["Ge", 0.7354, 0.0218, 0.9889], ["Si", 0.4974, 0.7572, 0.0036], ["Ge", 0.7796, 0.5055, 0.9964], ["Mg", 0.3713, 0.9487, 0.9324], ["N", 0.2735, 0.7644, 0.465], ["Mg", 0.7474, 0.8185, 0.6217], ["N", 0.5944, 0.8482, 0.5051], ["Mg", 0.7343, 0.5613, 0.586], ["Mg", 0.8854, 0.3366, 0.4987], ["N", 0.2326, 0.0286, 0.9618], ["Mg", 0.1619, 0.6354, 0.4908], ["Mg", 0.4981, 0.2789, 0.8162], ["Mg", 0.5383, 0.8265, 0.5635], ["O", 0.0503, 0.4409, 0.59], ["O", 0.8681, 0.6855, 0.597], ["O", 0.6179, 0.7408, 0.655], ["Mg", 0.7948, 0.8542, 0.4963], ["Mg", 0.4649, 0.9798, 0.6254], ["O", 0.2104, 0.0342, 0.5205], ["Mg", 0.4215, 0.6106, 0.7186], ["Mg", 0.758, 0.0493, 0.5574], ["O", 0.7583, 0.4151, 0.8628], ["Mg", 0.4352, 0.7391, 0.8601], ["O", 0.5022, 0.3381, 0.8799], ["Mg", 0.6724, 0.684, 0.9223], ["Mg", 0.837, 0.3159, 0.7582], ["N", 0.8249, 0.1814, 0.5973], ["N", 0.3802, 0.84, 0.9842], ["O", 0.1272, 0.6636, 0.9844], ["Mg", 0.1804, 0.7448, 0.8562], ["Mg", 0.3737, 0.4211, 0.485], ["O", 0.5551, 0.715, 0.745], ["Mg", 0.2581, 0.9866, 0.5739], ["Mg", 0.3018, 0.311, 0.7275], ["O", 0.9898, 0.4486, 0.4619], ["O", 0.8013, 0.7923, 0.8982], ["Mg", 0.3688, 0.9752, 0.8548], ["Mg", 0.0011, 0.0131, 0.8367], ["Mg", 0.121, 0.3865, 0.6422], ["O", 0.0177, 0.2419, 0.5217], ["Mg", 0.9922, 0.8143, 0.5703], ["O", 0.221, 0.4717, 0.507], ["O", 0.3761, 0.3867, 0.426], ["Mg", 0.9879, 0.2712, 0.5807], ["O", 0.365, 0.1136, 0.6013], ["O", 0.0344, 0.6512, 0.8812], ["N", 0.0531, 0.2103, 0.6392], ["Mg", 0.7338, 0.4912, 0.471], ["Mg", 0.7603, 0.0523, 0.792], ["O", 0.5575, 0.3579, 0.5916], ["O", 0.2269, 0.291, 0.9053], ["Mg", 0.3549, 0.5174, 0.8019], ["O", 0.7149, 0.1302, 0.8933], ["O", 0.2263, 0.9939, 0.6747], ["N", 0.2135, 0.418, 0.8254], ["N", 0.3142, 0.9421, 0.7647], ["Mg", 0.1994, 0.4852, 0.5646], ["N", 0.5357, 0.5109, 0.4698], ["O", 0.3239, 0.7312, 0.6863], ["Mg", 0.3513, 0.9113, 0.7059], ["Mg", 0.487, 0.0528, 0.7849], ["Mg", 0.9434, 0.819, 0.6849], ["O", 0.9773, 0.8353, 0.9677], ["Mg", 0.0468, 0.2813, 0.7051], ["O", 0.659, 0.2089, 0.6671], ["Mg", 0.8551, 0.285, 0.6536], ["Mg", 0.1413, 0.4641, 0.8826], ["O", 0.7361, 0.4615, 0.7409], ["O", 0.9674, 0.4296, 0.7808], ["O", 0.9745, 0.9294, 0.7315], ["O", 0.8423, 0.9514, 0.6554], ["Mg", 0.234, 0.1549, 0.6449], ["O", 0.4784, 0.2332, 0.7463], ["O", 0.7696, 0.4685, 0.6395], ["O", 0.8029, 0.5692, 0.9452], ["N", 0.8932, 0.9402, 0.5397], ["N", 0.3697, 0.84, 0.5977], ["Mg", 0.9325, 0.7026, 0.928], ["Mg", 0.4742, 0.2139, 0.5675], ["Mg", 0.9543, 0.5565, 0.5578], ["Mg", 0.6855, 0.5869, 0.6821], ["Mg", 0.7161, 0.0775, 0.6338], ["N", 0.2815, 0.5326, 0.9406], ["N", 0.7532, 0.3134, 0.4608], ["Mg", 0.6901, 0.79, 0.8389], ["Mg", 0.4421, 0.8031, 0.7836], ["N", 0.8013, 0.4587, 0.5377], ["Mg", 0.0553, 0.2743, 0.8], ["Mg", 0.2188, 0.9428, 0.4683], ["Mg", 0.7642, 0.2396, 0.8482], ["Mg", 0.937, 0.587, 0.6494], ["O", 0.467, 0.0533, 0.8992], ["Mg", 0.9162, 0.5444, 0.7332], ["Mg", 0.3798, 0.4423, 0.6476], ["O", 0.4222, 0.2778, 0.5145], ["O", 0.1249, 0.1444, 0.8361], ["O", 0.057, 0.0137, 0.4568], ["Mg", 0.3753, 0.389, 0.9187], ["Mg", 0.4836, 0.5056, 0.57], ["Mg", 0.2641, 0.2576, 0.85], ["O", 0.6914, 0.0065, 0.7379], ["Mg", 0.5713, 0.1239, 0.7082], ["Mg", 0.9457, 0.7852, 0.7714], ["O", 0.4178, 0.2754, 0.9647], ["Mg", 0.8191, 0.9811, 0.898], ["O", 0.0695, 0.7272, 0.6577], ["N", 0.5309, 0.8955, 0.8278], ["Mg", 0.445, 0.8321, 0.4671], ["O", 0.9872, 0.3723, 0.8801], ["O", 0.5854, 0.651, 0.8722], ["O", 0.2778, 0.317, 0.6668], ["Mg", 0.2761, 0.7214, 0.9412], ["Mg", 0.5896, 0.27, 0.4865], ["O", 0.3759, 0.1419, 0.8235], ["Mg", 0.9214, 0.7683, 0.85], ["N", 0.4045, 0.0103, 0.4606], ["N", 0.318, 0.694, 0.8127], ["O", 0.8753, 0.194, 0.8025], ["Mg", 0.2643, 0.7104, 0.5751], ["O", 0.2959, 0.4971, 0.7417], ["Mg", 0.321, 0.1461, 0.4928], ["Mg", 0.2295, 0.2075, 0.9567], ["Mg", 0.8929, 0.5016, 0.8318], ["Mg", 0.1181, 0.3409, 0.4855], ["Mg", 0.1364, 0.5071, 0.7754], ["Mg", 0.8545, 0.4141, 0.9147], ["N", 0.1534, 0.2023, 0.747], ["Mg", 0.618, 0.3694, 0.6478], ["Mg", 0.1955, 0.8454, 0.6438], ["O", 0.1224, 0.6151, 0.4312], ["N", 0.0344, 0.4692, 0.6889], ["O", 0.7479, 0.6714, 0.4628], ["Mg", 0.0532, 0.2087, 0.8952], ["Mg", 0.2383, 0.0998, 0.7885], ["Mg", 0.0257, 0.0569, 0.5142], ["O", 0.1029, 0.9274, 0.5995], ["O", 0.5332, 0.4569, 0.7984], ["O", 0.0784, 0.6714, 0.7517], ["Mg", 0.1266, 0.0319, 0.7217], ["N", 0.8201, 0.674, 0.8072], ["O", 0.1044, 0.6696, 0.5474], ["N", 0.5197, 0.4869, 0.6841], ["O", 0.8222, 0.9418, 0.8345], ["N", 0.0402, 0.1947, 0.9594], ["Mg", 0.6761, 0.6018, 0.7746], ["O", 0.2252, 0.2405, 0.4549], ["O", 0.6094, 0.1475, 0.9789], ["O", 0.6274, 0.1556, 0.8144], ["O", 0.986, 0.0318, 0.8956], ["Mg", 0.7199, 0.3043, 0.5663], ["N", 0.3041, 0.8279, 0.8924], ["Mg", 0.0534, 0.006, 0.949], ["O", 0.504, 0.9736, 0.6835], ["O", 0.6356, 0.9534, 0.5984], ["Mg", 0.62, 0.8474, 0.7065], ["Mg", 0.155, 0.6218, 0.6981], ["Mg", 0.5646, 0.3947, 0.738], ["O", 0.8395, 0.678, 0.6979], ["Mg", 0.5753, 0.0264, 0.4932], ["O", 0.6252, 0.1556, 0.5341], ["Mg", 0.5954, 0.4795, 0.8569], ["N", 0.8654, 0.8667, 0.4393], ["Mg", 0.6079, 0.6641, 0.5028], ["Mg", 0.4416, 0.7027, 0.6376], ["O", 0.8723, 0.3727, 0.9786], ["N", 0.3322, 0.5519, 0.6], ["Mg", 0.1974, 0.7928, 0.7781], ["Mg", 0.8482, 0.0453, 0.7102], ["Mg", 0.5578, 0.1928, 0.9181], ["O", 0.8792, 0.2201, 0.7104], ["O", 0.5883, 0.6457, 0.5638], ["Mg", 0.5992, 0.037, 0.8595], ["N", 0.6077, 0.1309, 0.4404], ["O", 0.0621, 0.8442, 0.8188], ["Mg", 0.9736, 0.0498, 0.6181], ["O", 0.5802, 0.6866, 0.9714]]}, "structure_after_r2scan": {"lattice_angstrom": [[10.99, 0.0, 0.0], [0.0, 10.99, 0.0], [0.0, 0.0, 33.073]], "sites_fractional": [["Si", 0.9727, 0.9653, 0.419], ["Si", 0.2779, 0.2784, 0.4098], ["Si", 0.0207, 0.5097, 0.4162], ["Si", 0.2321, 0.7209, 0.4164], ["Si", 0.4972, 0.0416, 0.4185], ["Si", 0.724, 0.2242, 0.4196], ["Si", 0.4946, 0.4885, 0.4178], ["Si", 0.7766, 0.7546, 0.4191], ["Ge", 0.1215, 0.3724, 0.3725], ["Si", 0.3769, 0.1331, 0.3699], ["Ge", 0.1196, 0.8662, 0.3752], ["Si", 0.3805, 0.6247, 0.3749], ["Ge", 0.6262, 0.3682, 0.3744], ["Si", 0.8732, 0.1197, 0.3787], ["Ge", 0.6127, 0.8687, 0.3826], ["Si", 0.8784, 0.6204, 0.3752], ["Si", 0.9928, 0.2424, 0.3336], ["Ge", 0.2471, 0.998, 0.3329], ["Si", 0.9979, 0.745, 0.332], ["Ge", 0.2526, 0.502, 0.332], ["Si", 0.5013, 0.2533, 0.3302], ["Ge", 0.7455, 0.9957, 0.3358], ["Si", 0.5, 0.7514, 0.3336], ["Ge", 0.7509, 0.499, 0.3327], ["Si", 0.1236, 0.1264, 0.2908], ["Si", 0.3764, 0.3736, 0.2908], ["Si", 0.1236, 0.6264, 0.2908], ["Si", 0.3764, 0.8736, 0.2908], ["Si", 0.6236, 0.1264, 0.2908], ["Si", 0.8764, 0.3736, 0.2908], ["Si", 0.6236, 0.6264, 0.2908], ["Si", 0.8764, 0.8736, 0.2908], ["Si", 0.9986, 0.0014, 0.2501], ["Si", 0.2514, 0.2486, 0.2501], ["Si", 0.9986, 0.5014, 0.2501], ["Si", 0.2514, 0.7486, 0.2501], ["Si", 0.4986, 0.0014, 0.2501], ["Si", 0.7514, 0.2486, 0.2501], ["Si", 0.4986, 0.5014, 0.2501], ["Si", 0.7514, 0.7486, 0.2501], ["Ge", 0.1236, 0.3736, 0.2086], ["Si", 0.3764, 0.1264, 0.2086], ["Ge", 0.1236, 0.8736, 0.2086], ["Si", 0.3764, 0.6264, 0.2086], ["Ge", 0.6236, 0.3736, 0.2086], ["Si", 0.8764, 0.1264, 0.2086], ["Ge", 0.6236, 0.8736, 0.2086], ["Si", 0.8764, 0.6264, 0.2086], ["Si", 0.9986, 0.2486, 0.1661], ["Ge", 0.2514, 0.0014, 0.1661], ["Si", 0.9986, 0.7486, 0.1661], ["Ge", 0.2514, 0.5014, 0.1661], ["Si", 0.4986, 0.2486, 0.1661], ["Ge", 0.7514, 0.0014, 0.1661], ["Si", 0.4986, 0.7486, 0.1661], ["Ge", 0.7514, 0.5014, 0.1661], ["Si", 0.1236, 0.1264, 0.1246], ["Si", 0.3764, 0.3736, 0.1246], ["Si", 0.1236, 0.6264, 0.1246], ["Si", 0.3764, 0.8736, 0.1246], ["Si", 0.6236, 0.1264, 0.1246], ["Si", 0.8764, 0.3736, 0.1246], ["Si", 0.6236, 0.6264, 0.1246], ["Si", 0.8764, 0.8736, 0.1246], ["Si", 0.9911, 0.0101, 0.084], ["Si", 0.2482, 0.2515, 0.082], ["Si", 0.0034, 0.4998, 0.0831], ["Si", 0.255, 0.7439, 0.086], ["Si", 0.5062, 0.9956, 0.0861], ["Si", 0.7472, 0.2537, 0.0825], ["Si", 0.4992, 0.4995, 0.0832], ["Si", 0.7509, 0.7521, 0.0826], ["Ge", 0.1176, 0.3733, 0.0366], ["Si", 0.383, 0.1196, 0.0471], ["Ge", 0.1295, 0.8806, 0.0505], ["Si", 0.3768, 0.6226, 0.043], ["Ge", 0.6205, 0.3796, 0.0371], ["Si", 0.8627, 0.1288, 0.0401], ["Ge", 0.6308, 0.8832, 0.0405], ["Si", 0.8883, 0.6354, 0.0425], ["Si", 0.969, 0.2605, 0.9955], ["Ge", 0.2838, 0.9639, 0.0066], ["Si", 0.0313, 0.754, 0.0052], ["Ge", 0.2389, 0.5241, 0.9925], ["Si", 0.5054, 0.2263, 0.0013], ["Ge", 0.7354, 0.0194, 0.9884], ["Si", 0.4955, 0.7548, 0.0031], ["Ge", 0.7824, 0.4991, 0.9965], ["Mg", 0.3753, 0.9457, 0.9328], ["N", 0.2753, 0.7633, 0.4636], ["Mg", 0.7532, 0.8185, 0.6244], ["N", 0.5974, 0.8439, 0.5045], ["Mg", 0.7335, 0.5637, 0.5857], ["Mg", 0.8861, 0.3363, 0.4985], ["N", 0.2322, 0.0261, 0.9598], ["Mg", 0.1658, 0.6341, 0.4902], ["Mg", 0.4961, 0.2752, 0.8168], ["Mg", 0.5446, 0.8256, 0.5643], ["O", 0.0513, 0.4332, 0.5864], ["O", 0.87, 0.6847, 0.5959], ["O", 0.6222, 0.7389, 0.6551], ["Mg", 0.7968, 0.8495, 0.4947], ["Mg", 0.473, 0.9806, 0.6263], ["O", 0.2144, 0.0306, 0.5203], ["Mg", 0.4202, 0.6082, 0.7192], ["Mg", 0.7658, 0.0478, 0.5579], ["O", 0.7535, 0.4107, 0.8613], ["Mg", 0.4314, 0.7358, 0.8603], ["O", 0.496, 0.3352, 0.8782], ["Mg", 0.669, 0.6795, 0.9217], ["Mg", 0.8375, 0.3128, 0.7552], ["N", 0.8326, 0.1831, 0.5966], ["N", 0.3791, 0.8385, 0.984], ["O", 0.1307, 0.6609, 0.9843], ["Mg", 0.175, 0.7396, 0.8573], ["Mg", 0.3805, 0.4199, 0.485], ["O", 0.5511, 0.7118, 0.7453], ["Mg", 0.2633, 0.9827, 0.5745], ["Mg", 0.2997, 0.3056, 0.7289], ["O", 0.9926, 0.4477, 0.4605], ["O", 0.7978, 0.7879, 0.8978], ["Mg", 0.3665, 0.9734, 0.8557], ["Mg", 0.9984, 0.0044, 0.8375], ["Mg", 0.1248, 0.3833, 0.6401], ["O", 0.0194, 0.2378, 0.5192], ["Mg", 0.9928, 0.813, 0.5693], ["O", 0.2254, 0.4698, 0.5052], ["O", 0.3775, 0.3866, 0.4247], ["Mg", 0.9986, 0.2608, 0.579], ["O", 0.3707, 0.1113, 0.6003], ["O", 0.0287, 0.6434, 0.8809], ["N", 0.0645, 0.207, 0.6361], ["Mg", 0.7366, 0.4923, 0.4702], ["Mg", 0.7574, 0.0486, 0.791], ["O", 0.5633, 0.3583, 0.5894], ["O", 0.2226, 0.2886, 0.9054], ["Mg", 0.3519, 0.5131, 0.8025], ["O", 0.7155, 0.129, 0.8922], ["O", 0.2268, 0.9899, 0.6741], ["N", 0.2103, 0.4116, 0.8243], ["N", 0.301, 0.9374, 0.7632], ["Mg", 0.199, 0.4865, 0.5628], ["N", 0.5368, 0.5158, 0.4673], ["O", 0.3243, 0.7272, 0.685], ["Mg", 0.3502, 0.9033, 0.7057], ["Mg", 0.4823, 0.0503, 0.7857], ["Mg", 0.9495, 0.8141, 0.6864], ["O", 0.9795, 0.8289, 0.9662], ["Mg", 0.0507, 0.2726, 0.7034], ["O", 0.6346, 0.1985, 0.6629], ["Mg", 0.8729, 0.3028, 0.6513], ["Mg", 0.1365, 0.4569, 0.8827], ["O", 0.7341, 0.4592, 0.7385], ["O", 0.9646, 0.4266, 0.7794], ["O", 0.9789, 0.9241, 0.7323], ["O", 0.8534, 0.9508, 0.655], ["Mg", 0.2423, 0.1521, 0.6455], ["O", 0.4762, 0.2285, 0.7455], ["O", 0.7681, 0.4637, 0.6367], ["O", 0.7985, 0.5626, 0.9441], ["N", 0.8966, 0.9369, 0.5365], ["N", 0.3772, 0.8384, 0.5973], ["Mg", 0.9275, 0.6962, 0.9283], ["Mg", 0.4825, 0.2119, 0.5677], ["Mg", 0.9536, 0.5545, 0.5576], ["Mg", 0.6865, 0.5821, 0.6826], ["Mg", 0.7272, 0.0814, 0.6344], ["N", 0.2801, 0.5303, 0.9395], ["N", 0.7558, 0.3147, 0.4589], ["Mg", 0.6855, 0.7863, 0.8378], ["Mg", 0.4352, 0.8, 0.7836], ["N", 0.7989, 0.4636, 0.5351], ["Mg", 0.0509, 0.2708, 0.8002], ["Mg", 0.2231, 0.942, 0.4679], ["Mg", 0.7643, 0.236, 0.8467], ["Mg", 0.9375, 0.5887, 0.6492], ["O", 0.4695, 0.0485, 0.8986], ["Mg", 0.9161, 0.5422, 0.7325], ["Mg", 0.3739, 0.4467, 0.6508], ["O", 0.4293, 0.275, 0.5135], ["O", 0.12, 0.1392, 0.8362], ["O", 0.0606, 0.0116, 0.4553], ["Mg", 0.3722, 0.3854, 0.9188], ["Mg", 0.4824, 0.505, 0.5731], ["Mg", 0.2611, 0.2536, 0.8506], ["O", 0.6968, 0.0025, 0.7359], ["Mg", 0.5686, 0.116, 0.7081], ["Mg", 0.9398, 0.7804, 0.7725], ["O", 0.4197, 0.2708, 0.9633], ["Mg", 0.8166, 0.9773, 0.8998], ["O", 0.0719, 0.7209, 0.6578], ["N", 0.5256, 0.8937, 0.8265], ["Mg", 0.4479, 0.8279, 0.4671], ["O", 0.9819, 0.3639, 0.878], ["O", 0.5825, 0.6484, 0.8708], ["O", 0.2788, 0.3149, 0.668], ["Mg", 0.2741, 0.72, 0.9423], ["Mg", 0.5974, 0.2645, 0.4874], ["O", 0.3717, 0.1386, 0.8232], ["Mg", 0.9154, 0.7611, 0.8505], ["N", 0.4086, 0.0075, 0.4598], ["N", 0.3115, 0.6897, 0.8129], ["O", 0.871, 0.1916, 0.7994], ["Mg", 0.2645, 0.7097, 0.5772], ["O", 0.2876, 0.4976, 0.7397], ["Mg", 0.3258, 0.1434, 0.4933], ["Mg", 0.2258, 0.2056, 0.9572], ["Mg", 0.8889, 0.4973, 0.8312], ["Mg", 0.1211, 0.3388, 0.4844], ["Mg", 0.1326, 0.505, 0.777], ["Mg", 0.8504, 0.4063, 0.9139], ["N", 0.1516, 0.1971, 0.7468], ["Mg", 0.6149, 0.3646, 0.6474], ["Mg", 0.1971, 0.8395, 0.6449], ["O", 0.1239, 0.6155, 0.4294], ["N", 0.0252, 0.4595, 0.6851], ["O", 0.7522, 0.6736, 0.4616], ["Mg", 0.0491, 0.2017, 0.8953], ["Mg", 0.2325, 0.096, 0.7898], ["Mg", 0.0297, 0.0531, 0.5131], ["O", 0.1076, 0.9194, 0.5986], ["O", 0.5308, 0.4543, 0.7968], ["O", 0.0713, 0.6649, 0.7508], ["Mg", 0.1369, 0.0212, 0.7242], ["N", 0.8155, 0.6692, 0.8062], ["O", 0.1073, 0.6654, 0.5465], ["N", 0.5202, 0.4874, 0.6832], ["O", 0.8165, 0.9386, 0.8337], ["N", 0.036, 0.19, 0.9583], ["Mg", 0.671, 0.5946, 0.7752], ["O", 0.2298, 0.2364, 0.4544], ["O", 0.6092, 0.1435, 0.9779], ["O", 0.6241, 0.1506, 0.8133], ["O", 0.9846, 0.0227, 0.8957], ["Mg", 0.728, 0.3107, 0.5686], ["N", 0.3004, 0.8265, 0.8923], ["Mg", 0.0519, 0.0005, 0.9495], ["O", 0.5021, 0.9638, 0.6847], ["O", 0.645, 0.9521, 0.5988], ["Mg", 0.6211, 0.8431, 0.708], ["Mg", 0.1545, 0.6108, 0.6988], ["Mg", 0.5625, 0.3899, 0.7371], ["O", 0.8408, 0.6752, 0.696], ["Mg", 0.5809, 0.0221, 0.493], ["O", 0.6305, 0.1494, 0.5333], ["Mg", 0.5918, 0.4765, 0.8567], ["N", 0.8647, 0.8694, 0.4358], ["Mg", 0.6107, 0.6599, 0.5036], ["Mg", 0.4475, 0.705, 0.639], ["O", 0.8722, 0.3675, 0.9767], ["N", 0.328, 0.5478, 0.6005], ["Mg", 0.1895, 0.788, 0.7787], ["Mg", 0.8566, 0.0428, 0.7111], ["Mg", 0.5571, 0.19, 0.9177], ["O", 0.8772, 0.2191, 0.7059], ["O", 0.5864, 0.6426, 0.5635], ["Mg", 0.6012, 0.0319, 0.8589], ["N", 0.6126, 0.1279, 0.4385], ["O", 0.0562, 0.8362, 0.8192], ["Mg", 0.9856, 0.0459, 0.6207], ["O", 0.5745, 0.6861, 0.9696]]}, "definitions": "The barrier for holes is the channel's valence edge less the insulator's, and that for electrons is the insulator's conduction edge less the channel's. By our own rule, the glass's valence edge passes over one filled level for every 20 anions, which in oxides usually puts it 0.2 to 0.7 eV under the highest, and with nitrogen can put it further. Its conduction edge passes over up to as many empty levels that are spread over fewer than ten atoms.", "run_times": ["r²SCAN and HSE06 on the channel's crystal in our DFT code (8 atoms): 120 s on 16 vCPUs (Intel Xeon).", "melt, quench and vibrations of the glass with PET-MAD, 6 runs (140 atoms): 3,152 to 3,461 s each on 4 vCPUs (AMD EPYC).", "r²SCAN relaxation of the glass in our DFT code, 6 runs (140 atoms): 93 to 361 s each on 16 vCPUs (AMD EPYC).", "levels of the glass in our DFT code, once with HSE06 and twice with dielectric-dependent PBE0, 6 runs (140 atoms): 344 to 725 s each on 16 vCPUs (AMD EPYC, Intel Xeon).", "melt and quench of the insulator on the channel with PET-MAD, 10 runs (261 atoms): 806 to 1,493 s each on 16 vCPUs (AMD EPYC, Intel Xeon).", "r²SCAN relaxation of the stack in our DFT code, 10 runs (261 atoms): 127 to 696 s each on 16 vCPUs (AMD EPYC, Intel Xeon)."]}